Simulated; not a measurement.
{"formula": "Ba5LaS6", "space_group": "C2/m", "property": "surface energy and work function", "of": {"face": "(1 3 1)", "termination": "S, with Ba5LaS4 at 0.16 Å beneath it as cut"}, "method": {"name": "r²SCAN+rVV10 on a slab", "program": "dft", "known_error": "In our r²SCAN tests, work functions were 0.2 eV too low on average and up to 0.7 (37 faces of 16 crystals), and five elements' mean surface energies within 21% of measurement; compounds' are untested."}, "notes": ["The surface stress is rough: in our test on one face of a metal, it went from 0.8 to 1.9 N/m with the mesh and the thickness.", "The cut breaks 8.4 Ba–S (3.14 to 3.28 Å) and 1.7 La–S (2.98 Å) bonds per nm², for the two new faces together.", "The slab is bare and stoichiometric. A learned potential (PET-OMat) chose its cut and starting positions, from which r²SCAN+rVV10 relaxed it. A reconstruction may have been missed, and no other thickness was tried."], "caution": "Some of these results are doubtful; see the notes after them.", "values": {"surface_energy_J_per_m2": 0.52, "work_function_eV": 1.72, "tensile_surface_stress_averaged_over_directions_N_per_m": 0.8, "outer_atoms_move_out_from_slab_middle_A": {"S": -0.13}}, "structure": {"cell": {"a": 7.705, "b": 13.321, "c": 7.686, "beta": 109.51}, "sites": [["Ba", "2a", 0, 0, 0], ["Ba", "4g", 0, 0.3302, 0], ["Ba", "4h", 0, 0.166, 0.5], ["La", "2d", 0, 0.5, 0.5], ["S", "4i", 0.2662, 0, 0.7405], ["S", "8j", 0.2368, 0.3425, 0.7382]], "relaxed_in": "r²SCAN+rVV10", "starting_structure": "a calculated one from the Alexandria database", "slab": {"atoms": 48, "thickness_A": 12.6, "surface_cell": {"a": 9.92, "b": 12.57, "gamma": 71.6}}}, "ground_state": {"method": "r²SCAN+rVV10", "program": "dft", "energy_above_hull_meV_per_atom": 18, "magnetic_order": "none"}, "notes_on_the_results": {"notes": ["Those differ slightly, which adds to the error of any difference between the runs, and can by itself fail a check.", "The remaining notes are on the crystal's structure and ground state.", "The ground state's Fermi level lies about 0.6 eV above a gap of about 2.4 eV, with 1 electron between them for every 12 atoms."]}, "run_times": {"this_property": ["The learned potential PET-OMat, first guess at the structure, which DFT may not use (12 atoms): 11 s on 4 vCPUs (AMD EPYC).", "The learned potential PET-OMat, screening and relaxations of candidate slabs, 3 runs (at most 112 atoms): from 27 s (1 face) to 3.7 min (17 faces) on 16 vCPUs (AMD EPYC), summing to 5.0 min.", "r²SCAN+rVV10 relaxation in a fixed cell, 3 runs (cell with vacuum, 5 steps): from 62 s (24 atoms, 25 k-points) to 2.2 min (48 atoms, 12 k-points) on 16 vCPUs (Intel Xeon), summing to 5.4 min.", "r²SCAN+rVV10 single point, 5 runs: from 43 s (12 atoms, 735 k-points) to 1.8 min (48 atoms, 30 k-points, cell with vacuum) on 16 vCPUs, summing to 5.4 min.", "r²SCAN+rVV10 single point (24 atoms, 64 k-points, cell with vacuum): 2.1 min on 16 vCPUs (Intel Xeon).", "Together these used 4.8 vCPU-hours.", "These runs were for 3 cuts of its faces together."]}}